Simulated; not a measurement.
{"formula": "Cd2Sn2Sb3As", "space_group": "C2", "property": "Seebeck coefficient against doping and temperature", "of": {"carriers": "electrons"}, "method": {"name": "Boltzmann equation at a constant relaxation time, on HSE06's bands with spin–orbit coupling, as our own script fitted them to its levels and r²SCAN's", "program": "The DFT code and BoltzTraP2 26.3.1", "known_error": "In our tests on five undoped semimetals at 300 K, it had the wrong sign in two, and missed the measured coefficients by 8 to 79 μV/K, while it gave another, Fe₂VAl, a false gap of about 1 eV. In later tests with the DFT code on ScAs and WSi₂, whose bands overlap by over 1 eV, it had the right signs, and missed their small coefficients by up to 7 μV/K. In our tests on 16 doped crystals with gaps under 1 eV in r²SCAN, it missed 66 measured coefficients by 20 μV/K in the median, and nine in ten by under 70."}, "notes": ["BoltzTraP2 interpolated the bands from 405 k-points that symmetry leaves distinct, and misses further points near the edges by about 8 meV.", "The undoped values hang on the gap, and the coefficient above all on the assumption that electrons and holes have the same relaxation time.", "Each mass is that of one parabolic band with as many electrons and the same conductivity or Seebeck coefficient. Those are of the electrons alone, and count the undoped crystal's own among them.", "The values without an axis are for grains of all orientations side by side. In so low a symmetry the axes are the conductivity's principal ones, which are found anew at each doping and temperature.", "While one sign of carrier conducts, the coefficient depends on how the relaxation time changes with energy, and not on its length. The second set of values has scattering in proportion to the density of states, which in doped crystals missed measurements by more, nearly always falling short, and sometimes had the wrong sign.", "Doping only moves the Fermi level in the static crystal's bands, which is crude at 10²¹ per cm³. Phonon drag and polarons are left out, and whether the crystal can be so doped or so heated isn't calculated."], "caution": "Some of these results are doubtful; see the notes after them.", "values": {"net_doping_per_cm3": [1e+18, 1e+19, 1e+20, 1e+21], "seebeck_coefficient_microvolt_per_K": {"300 K": [-73, -34, null, null], "600 K": [-96, -75, null, null], "900 K": [-84, -121, null, null]}, "seebeck_coefficient_with_scattering_by_density_of_states_microvolt_per_K": {"300 K": [-13, 4, null, null], "600 K": [-35, 10, null, null], "900 K": [-35, 4, null, null]}, "seebeck_coefficient_by_axis_microvolt_per_K": {"best conducting": {"300 K": [-72, -33, null, null], "600 K": [-90, -72, null, null], "900 K": [-75, -113, null, null]}, "second": {"300 K": [-74, -35, null, null], "600 K": [-97, -79, null, null], "900 K": [-89, -130, null, null]}, "third": {"300 K": [-75, -34, null, null], "600 K": [-101, -76, null, null], "900 K": [-92, -122, null, null]}}, "conductivity_over_relaxation_time_1e18_per_ohm_m_s": {"300 K": [0.75, 3.5, null, null], "600 K": [0.93, 3.3, null, null], "900 K": [1.6, 3.0, null, null]}, "conductivity_over_relaxation_time_by_axis_1e18_per_ohm_m_s": {"best conducting": {"300 K": [0.93, 4.1, null, null], "600 K": [1.1, 3.9, null, null], "900 K": [1.9, 3.5, null, null]}, "second": {"300 K": [0.67, 3.3, null, null], "600 K": [0.84, 3.1, null, null], "900 K": [1.4, 2.9, null, null]}, "third": {"300 K": [0.64, 3.1, null, null], "600 K": [0.81, 2.9, null, null], "900 K": [1.4, 2.7, null, null]}}, "undoped_seebeck_coefficient_microvolt_per_K": {"300 K": -93, "600 K": -74, "900 K": -70}, "undoped_seebeck_coefficient_with_scattering_by_density_of_states_microvolt_per_K": {"300 K": -91, "600 K": -54, "900 K": -41}, "undoped_seebeck_coefficient_by_axis_microvolt_per_K": {"best conducting": {"300 K": -84, "600 K": -68, "900 K": -61}, "second": {"300 K": -97, "600 K": -75, "900 K": -73}, "third": {"300 K": -104, "600 K": -83, "900 K": -78}}, "undoped_conductivity_over_relaxation_time_1e18_per_ohm_m_s": {"300 K": 0.21, "600 K": 0.73, "900 K": 1.5}, "undoped_conductivity_over_relaxation_time_by_axis_1e18_per_ohm_m_s": {"best conducting": {"300 K": 0.26, "600 K": 0.91, "900 K": 1.8}, "second": {"300 K": 0.18, "600 K": 0.66, "900 K": 1.4}, "third": {"300 K": 0.17, "600 K": 0.63, "900 K": 1.3}}, "undoped_carriers_of_each_sign_per_cm3": {"300 K": 1.8e+17, "600 K": 1e+18, "900 K": 3.1e+18}, "fermi_level_above_the_conduction_band_bottom_eV": {"300 K": [0.13, 0.37, null, null], "600 K": [0.14, 0.35, null, null], "900 K": [0.17, 0.3, null, null]}, "conductivity_mass_in_electron_masses": {"300 K": [0.038, 0.08, null, null], "600 K": [0.049, 0.085, null, null], "900 K": [0.072, 0.099, null, null]}, "seebeck_mass_in_electron_masses": {"300 K": [0.026, 0.052, null, null], "600 K": [0.032, 0.061, null, null], "900 K": [0.051, 0.079, null, null]}, "highest_power_factor_over_relaxation_time_1e10_W_per_m_K2_s": {"300 K": 0.76, "600 K": 4.6, "900 K": 13}, "doping_at_that_power_factor_per_cm3": {"300 K": 2e+19, "600 K": 3e+19, "900 K": 5e+19}, "seebeck_coefficient_at_that_power_factor_microvolt_per_K": {"300 K": -36, "600 K": -81, "900 K": -124}, "with_a_coefficient_of_at_least_100_microvolt_per_K": {"highest_power_factor_over_relaxation_time_1e10_W_per_m_K2_s": {"300 K": 0.4}, "doping_at_that_power_factor_per_cm3": {"300 K": 4e+17}, "seebeck_coefficient_at_that_power_factor_microvolt_per_K": {"300 K": -100}}, "gap_of_these_bands_eV": 0.04}, "structure": {"cell": {"a": 14.137, "b": 6.447, "c": 6.411, "beta": 116.45}, "sites": [["Cd", "4c", 0.1186, 0, 0.8557], ["Sn", "4c", 0.1219, 0.5242, 0.3823], ["Sb", "2a", 0, 0.2658, 0], ["Sb", "4c", 0.2497, 0.2648, 0.7544], ["As", "2b", 0, 0.7587, 0.5]], "relaxed_in": "r²SCAN+rVV10", "starting_structure": "a calculated one from the Open Quantum Materials Database"}, "ground_state": {"method": "r²SCAN+rVV10", "program": "dft", "energy_above_hull_meV_per_atom": 9, "magnetic_order": "none"}, "notes_on_the_results": {"notes": ["The bands are r²SCAN's, corrected by a fit to HSE06's own levels at 61 k-points. Near the edges the fit misses a point that is left out of it by about 29 meV, on average.", "The bands have a gap of 0.04 eV, against a gap of 0.02 eV in r²SCAN with spin–orbit coupling. A narrow gap or an overlap can change much with the method, and these results with it. HSE06 was made self-consistent on a thin k-mesh, which can widen a narrow gap by about 0.05 eV.", "Within 0.3 eV of their bottom, the conduction bands have minima at Γ (one valley).", "If the real crystal has a gap, even HSE06 may leave it too narrow or closed, since the structure was relaxed without one, which can move the bonds that set it.", "The undoped crystal's own electrons and holes change the coefficient by 10 μV/K or more up to 10¹⁸ per cm³ at 600 K and up to 10¹⁸ at 900 K, and the second set's often at heavier doping and lower temperature too. Those values hang on the gap, and on giving electrons and holes the same relaxation time.", "A null Seebeck coefficient at one doping is where the Fermi level would lie over 0.5 eV beyond the gap, which wasn't calculated.", "The highest power factor is sought among the dopings of 10¹⁷ to 10²¹ per cm³ that give the coefficient the carriers' own sign, and leave the Fermi level within 0.5 eV of the gap. At 300, 600 and 900 K it is still rising at one of those limits. At 300 and 600 K its coefficient is under 100 μV/K in size, so the carriers' own conduction of heat would leave a poor thermoelectric.", "The remaining notes are on the crystal's structure and ground state.", "The ground state's bands, in r²SCAN+rVV10, touch or overlap only slightly, and that functional can close a real gap."]}, "run_times": {"this_property": ["r²SCAN single point (8 atoms, 32 k-points): 9 s on 4 vCPUs (AMD EPYC).", "r²SCAN single point (8 atoms, 320 k-points): 18 s on 16 vCPUs (AMD EPYC).", "r²SCAN single point with band energies (8 atoms, 200 k-points, bands at 242 k-points): 27 s on 16 vCPUs (AMD EPYC).", "r²SCAN single point with band energies, 3 runs (8 atoms, 200 k-points): from 30 s (bands at 4 k-points) to 35 s (bands at 16 k-points) on 4 vCPUs (AMD EPYC), summing to 97 s.", "r²SCAN+SOC single point with band energies, 9 runs (8 atoms, 200 k-points): from 32 s (bands at 7 k-points) to 68 s (bands at 88 k-points) on 16 vCPUs (AMD EPYC), summing to 8.4 min.", "Gaussian-process model of a hybrid's correction to the bands, 5 runs: 2 to 3 s each on 4 vCPUs (AMD EPYC), summing to 13 s.", "HSE06+SOC single point with band energies, 4 runs (8 atoms, 16 k-points, light settings): from 6.7 min (bands at 12 k-points) to 12 min (bands at 18 k-points) on 16 vCPUs (AMD EPYC), summing to 37 min.", "BoltzTraP2, band interpolation and Boltzmann transport (8 atoms, 10 bands, 405 irreducible k-points): 18 s on 4 vCPUs (AMD EPYC).", "BoltzTraP2, band interpolation and search for valleys (8 atoms, 10 bands, 405 irreducible k-points): 15 s on 4 vCPUs (AMD EPYC).", "Together these used 12 vCPU-hours."]}}